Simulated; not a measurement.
{"material": "Pd(111) on KCl(001) (rock salt structure)", "family": "metal films on oxides and halides", "design": {"metal": "Pd(111)", "substrate": "KCl(001)"}, "interface": "Pd(111) on KCl(001) (rock salt structure)", "metal_structure": "fcc", "model": "A clean film on a clean face, at 0 K. It is strained to a common cell with at least six of its atoms to a layer, and never to a smaller one or a multiple of that, even where the two lattices match, so it usually meets the face at many different sites. The work of adhesion is the work to part them, or twice the metal's surface energy if that is less. The contact angle follows from it by the Young–Dupré equation.", "method": "r²SCAN+rVV10 with PAW at 450 eV, in the DFT code. The learned potential PET-MAD searched for the face's reconstruction and the film's placing, and DFT relaxed the lowest that it found, with the ceramic's lower half held and the film's outer layers rigid. There is no dipole correction. Each material's crystal and surface energy, and an insulator's band edges, were calculated once beforehand, and aren't among this design's timed runs.", "check_against_measurements": {"summary": "The work of adhesion was compared with published wetting, mostly read at second hand (Harding 1970, Ogino 1973, Li 1992, Gladkikh 2015, and others). Nearly all is of liquid drops, whose works were divided by 0.78, the median ratio of the liquids' measured tensions to the calculated surface energies. On 46 pairs, changes were 0.73 J/m² off, against 0.84 for predicting none, but changes of substrate alone were no better than predicting none, and Fe, Co and Ni on silica came out about 1 J/m² too low. So the least change is supported only for a change of metal. A single contact angle, fitted to all pairs, does better, at 0.60. Pairs that reacted in the laboratory were left out, though some are allowed here, such as Ti on MgO. The angle was not scored, and the height and the barrier are unchecked. Three pairs that were found later, on Y₂O₃ and BaTiO₃, were missed by 0.4 to 0.6 J/m², and leave those figures nearly as they are. Only 16 of the listed crystals were compared, so the rest are unchecked, as are films of Sb, Bi and compounds.", "properties": {"work of adhesion": {"bar": "missed, with an error in a change of 0.73 J/m² where at most 0.45 was allowed, and 73% of signs right where 80% were needed", "least_change_taken_as_resolved": "0.8 J/m²"}}, "failed": {"a work of adhesion's change between two substrates": "an error in a change of 0.68 J/m², against a bar of 0.45 and 0.60 for predicting no change"}}, "work_of_adhesion_J_per_m2": 0.55, "work_to_part_J_per_m2": 0.55, "work_to_part_before_sides_relax_J_per_m2": 0.59, "work_to_part_by_PET_MAD_J_per_m2": 0.25, "given_back_as_sides_relax_J_per_m2": {"film": 0.02, "ceramic": 0.02}, "contact_angle_degrees": 135, "metal_surface_energy_J_per_m2": 1.89, "ceramic_surface_energy_mean_of_both_faces_J_per_m2": 0.21, "first_layer_above_highest_ceramic_atom_angstrom": 2.72, "first_layer_to_nearest_ceramic_atom": {"Pd–K": {"least_angstrom": 3.09, "mean_angstrom": 3.47, "film_atoms": 15, "film_atoms_near_the_least": 7, "near_means_within_angstrom": 0.35}, "Pd–Cl": {"least_angstrom": 2.61, "mean_angstrom": 3.37, "film_atoms": 15, "film_atoms_near_the_least": 2, "near_means_within_angstrom": 0.35}}, "in_the_top_angstrom_of_a_cell_of_the_bare_face": "1 Cl and 1 K", "area_angstrom2": 97.2, "film_principal_strains": [0.0133, -0.0249], "angle_as_laid_between_film_shortest_in_plane_bond_and_face_shortest_repeat_degrees": 12.5, "k_mesh": [3, 3, 1], "electron_barrier_with_HSE06_edges_eV": 3.16, "ceramic_HSE06_gap_on_its_mesh_eV": 6.6, "barrier_range_over_the_middle_atoms_eV": 0.22, "barrier_definition": "The bulk's HSE06 conduction edge, lined up on the electrostatic potential at the slab's middle atoms, less the slab's r²SCAN+rVV10 Fermi level. The range is the span of those atoms' line-ups. That span is between single sites of a thin, relaxed slab, and isn't the mean's error. In 173 test designs the innermost atoms alone moved the mean by at most about 0.25 eV.", "bulk_HSE06_and_r2SCAN_edges_seconds_on_16_CPUs": 6, "structure_relaxed_by_PET_MAD": {"cell_angstrom": [[4.409, 8.818, 0.0], [-8.818, 4.409, 0.0], [0.0, 0.0, 27.107]], "elements": ["K", "K", "K", "K", "K", "Cl", "Cl", "Cl", "Cl", "Cl", "K", "K", "K", "K", "K", "Cl", "Cl", "Cl", "Cl", "Cl", "K", "K", "K", "K", "K", "Cl", "Cl", "Cl", "Cl", "Cl", "Pd", "Pd", "Pd", "Pd", "Pd", "Pd", "Pd", "Pd", "Pd", "Pd", "Pd", "Pd", "Pd", "Pd", "Pd", "Pd", "Pd", "Pd", "Pd", "Pd", "Pd", "Pd", "Pd", "Pd", "Pd", "Pd", "Pd", "Pd", "Pd", "Pd", "Pd", "Pd", "Pd", "Pd", "Pd", "Pd", "Pd", "Pd", "Pd", "Pd", "Pd", "Pd", "Pd", "Pd", "Pd", "Pd", "Pd", "Pd", "Pd", "Pd", "Pd", "Pd", "Pd", "Pd", "Pd", "Pd", "Pd", "Pd", "Pd", "Pd"], "positions_angstrom": [[-2.203, 6.613, 5.518], [-2.203, 11.022, 5.518], [-6.612, 6.613, 5.518], [2.206, 6.613, 5.518], [-2.203, 2.204, 5.518], [-4.409, 4.409, 5.5], [-4.409, 8.818, 5.5], [-8.818, 4.409, 5.5], [0.0, 4.409, 5.5], [0.0, 8.818, 5.5], [-4.409, 4.409, 8.635], [-4.409, 8.818, 8.635], [0.0, 0.0, 8.635], [0.0, 4.409, 8.635], [0.0, 8.818, 8.635], [-2.204, 6.613, 8.635], [-2.204, 11.022, 8.635], [-6.613, 6.613, 8.635], [2.204, 6.613, 8.635], [-2.204, 2.204, 8.635], [-2.218, 6.622, 11.762], [-2.203, 11.026, 11.745], [-6.615, 6.626, 11.766], [2.187, 6.6, 11.772], [-2.198, 2.229, 11.767], [-4.421, 4.413, 11.822], [-4.413, 8.84, 11.813], [0.001, -0.025, 11.947], [-0.012, 4.415, 11.812], [-0.002, 8.853, 11.944], [-6.245, 14.567, 14.869], [-6.842, 11.919, 14.877], [-3.02, 18.088, 14.805], [-3.607, 15.456, 14.85], [-8.312, 16.332, 14.8], [-8.899, 13.668, 14.684], [-9.483, 11.029, 14.854], [-5.664, 17.217, 14.798], [-10.359, 18.094, 14.811], [-10.951, 15.45, 14.891], [-11.552, 12.8, 14.821], [-7.724, 18.97, 14.834], [-4.199, 12.814, 14.684], [-13.599, 14.554, 14.792], [-9.775, 20.74, 14.838], [-5.152, 15.648, 17.123], [-5.728, 13.003, 17.11], [-6.326, 10.347, 17.098], [-2.502, 16.524, 17.114], [-7.201, 17.4, 17.099], [-7.816, 14.756, 17.076], [-8.385, 12.121, 17.117], [-4.559, 18.289, 17.112], [-9.268, 19.172, 17.113], [-9.85, 16.531, 17.124], [-10.432, 13.876, 17.092], [-6.625, 20.051, 17.108], [-11.914, 18.278, 17.078], [-12.514, 15.649, 17.093], [-13.08, 13.004, 17.117], [-4.053, 16.755, 19.36], [-4.641, 14.11, 19.36], [-5.229, 11.464, 19.36], [-5.816, 8.819, 19.36], [-6.11, 18.519, 19.36], [-6.698, 15.873, 19.36], [-7.286, 13.228, 19.36], [-7.874, 10.583, 19.36], [-8.168, 20.282, 19.36], [-8.756, 17.637, 19.36], [-9.344, 14.992, 19.36], [-9.932, 12.346, 19.36], [-10.813, 19.4, 19.36], [-11.401, 16.755, 19.36], [-11.989, 14.11, 19.36], [-6.208, 14.404, 21.607], [-6.796, 11.758, 21.607], [-2.975, 17.931, 21.607], [-3.563, 15.286, 21.607], [-8.266, 16.167, 21.607], [-8.854, 13.522, 21.607], [-9.442, 10.876, 21.607], [-5.621, 17.049, 21.607], [-10.323, 17.931, 21.607], [-10.911, 15.286, 21.607], [-11.499, 12.64, 21.607], [-7.678, 18.813, 21.607], [-4.151, 12.64, 21.607], [-13.557, 14.404, 21.607], [-9.736, 20.576, 21.607]]}, "structure_relaxed_by_DFT": {"cell_angstrom": [[4.409, 8.818, 0.0], [-8.818, 4.409, 0.0], [0.0, 0.0, 27.107]], "elements": ["K", "K", "K", "K", "K", "Cl", "Cl", "Cl", "Cl", "Cl", "K", "K", "K", "K", "K", "Cl", "Cl", "Cl", "Cl", "Cl", "K", "K", "K", "K", "K", "Cl", "Cl", "Cl", "Cl", "Cl", "Pd", "Pd", "Pd", "Pd", "Pd", "Pd", "Pd", "Pd", "Pd", "Pd", "Pd", "Pd", "Pd", "Pd", "Pd", "Pd", "Pd", "Pd", "Pd", "Pd", "Pd", "Pd", "Pd", "Pd", "Pd", "Pd", "Pd", "Pd", "Pd", "Pd", "Pd", "Pd", "Pd", "Pd", "Pd", "Pd", "Pd", "Pd", "Pd", "Pd", "Pd", "Pd", "Pd", "Pd", "Pd", "Pd", "Pd", "Pd", "Pd", "Pd", "Pd", "Pd", "Pd", "Pd", "Pd", "Pd", "Pd", "Pd", "Pd", "Pd"], "positions_angstrom": [[-2.203, 6.613, 5.518], [-2.203, 11.022, 5.518], [-6.612, 6.613, 5.518], [2.206, 6.613, 5.518], [-2.203, 2.204, 5.518], [-4.409, 4.409, 5.5], [-4.409, 8.818, 5.5], [-8.818, 4.409, 5.5], [0.0, 4.409, 5.5], [0.0, 8.818, 5.5], [-4.409, 4.409, 8.635], [-4.409, 8.818, 8.635], [0.0, 0.0, 8.635], [0.0, 4.409, 8.635], [0.0, 8.818, 8.635], [-2.204, 6.613, 8.635], [-2.204, 11.022, 8.635], [-6.613, 6.613, 8.635], [2.204, 6.613, 8.635], [-2.204, 2.204, 8.635], [-2.224, 6.61, 11.793], [-2.205, 11.022, 11.766], [-6.594, 6.632, 11.793], [2.186, 6.577, 11.788], [-2.193, 2.241, 11.789], [-4.423, 4.396, 11.811], [-4.404, 8.845, 11.807], [0.006, -0.042, 12.06], [-0.009, 4.409, 11.812], [0.005, 8.859, 12.052], [-6.246, 14.532, 14.831], [-6.833, 11.882, 14.84], [-3.022, 18.051, 14.77], [-3.6, 15.418, 14.811], [-8.307, 16.302, 14.763], [-8.892, 13.632, 14.631], [-9.482, 10.995, 14.812], [-5.654, 17.18, 14.766], [-10.354, 18.056, 14.779], [-10.946, 15.412, 14.851], [-11.549, 12.765, 14.788], [-7.722, 18.934, 14.801], [-4.196, 12.778, 14.635], [-13.596, 14.513, 14.744], [-9.77, 20.704, 14.804], [-5.155, 15.656, 17.066], [-5.721, 13.005, 17.054], [-6.326, 10.35, 17.048], [-2.508, 16.528, 17.06], [-7.207, 17.403, 17.051], [-7.818, 14.756, 17.022], [-8.387, 12.13, 17.053], [-4.563, 18.295, 17.064], [-9.272, 19.177, 17.064], [-9.848, 16.537, 17.068], [-10.426, 13.879, 17.038], [-6.627, 20.056, 17.058], [-11.92, 18.279, 17.03], [-12.516, 15.657, 17.025], [-13.082, 13.011, 17.065], [-4.056, 16.77, 19.301], [-4.644, 14.125, 19.301], [-5.232, 11.479, 19.301], [-5.819, 8.834, 19.301], [-6.113, 18.534, 19.301], [-6.701, 15.888, 19.301], [-7.289, 13.243, 19.301], [-7.877, 10.598, 19.301], [-8.171, 20.297, 19.301], [-8.759, 17.652, 19.301], [-9.347, 15.007, 19.301], [-9.934, 12.361, 19.301], [-10.816, 19.416, 19.301], [-11.404, 16.77, 19.301], [-11.992, 14.125, 19.301], [-6.211, 14.419, 21.548], [-6.799, 11.773, 21.548], [-2.978, 17.946, 21.548], [-3.566, 15.3, 21.548], [-8.269, 16.182, 21.548], [-8.857, 13.537, 21.548], [-9.444, 10.892, 21.548], [-5.624, 17.064, 21.548], [-10.326, 17.946, 21.548], [-10.914, 15.3, 21.548], [-11.502, 12.655, 21.548], [-7.681, 18.828, 21.548], [-4.154, 12.655, 21.548], [-13.56, 14.419, 21.548], [-9.738, 20.591, 21.548]]}, "notes_on_the_results": {"warnings": ["The ceramic's top, from which the height is taken, is at its highest Cl, and 0.29 Å above the bare face's. Of the atoms in its outer 1 Å, 2 of 5 Cl have risen by 0.28 to 0.29 Å. The rest have kept their heights within 0.1 Å.", "The ceramic itself would cleave for less than the work of adhesion, at 0.41 J/m²."]}, "run_times": ["search of a film's placings with PET-MAD (90 atoms): 41 s on 16 vCPUs (AMD EPYC).", "r²SCAN+rVV10 relaxation of a slab, 5 runs (30 to 90 atoms): 20 to 211 s each on 16 vCPUs (AMD EPYC, Intel Xeon).", "r²SCAN+rVV10 levels of a slab (90 atoms): 92 s on 16 vCPUs (AMD EPYC)."]}